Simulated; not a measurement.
{"series": "the O vacancy + H₂ → 2 H on its cations, at the vacancy that O117 leaves in a stack of amorphous Al₂O₃ on amorphous InGa₃Zn₂O₈, and in stacks made from the same glass, by the channel's share of In among In and Ga", "what_changes": "the channel's share of In among In and Ga, and with it the glass's own bonds and built-in field, as it rearranged when its cations were replaced. So a change between members is partly an accident of this small cell, and needn't have the sign of the mean over a film", "about": "These values are gathered from the members' own records, and the series may have further members that aren't given here. A pair of members is compared in the methods that have both. The methods disagree on it if two put it in opposite orders, each by more than any stated margin, and it's otherwise too close to tell if one is within that margin. Signs are counted likewise. A percentage is null where the mean size is within the margin. Agreement between methods doesn't show that they're right.", "quantities": [{"quantity": "the barrier from the start, in eV", "methods_and_checks": ["Plane-wave PAW DFT, with waves that fade out about a cutoff of 510 eV and end at 561, the one k-point (¼, ¼, ¼) and 0.01 eV of Gaussian smearing. A learned potential proposed each route, and r²SCAN and HSE06 each relaxed its ends and its elastic band, unless a member's note says otherwise. The other hybrids are single points on HSE06's path, and the other functionals on r²SCAN's. Each member has its own lowest route, so the partner atoms can differ, as well as what the series changes. A route has a start and an end. Each is this route's own local minimum, with the reactants or the products side by side, and their lowest form can lie well under it. A site alone was relaxed once from the clean stack's structure, with no search for lower forms. Against 10 measured activation energies of H₂'s reaction with dangling bonds and of the H's loss, with zero-point terms, HSE06 was 0.35 eV off on average (16% of their size). That missed our marks, but beat predicting no change between like cases. The others' mean misses were: HISS 0.36 eV (17%), r²SCAN 0.39 eV (18%). At the Si and Ge of a channel, its barriers counted from H₂ in the gas were on average 0.33 eV too low (21%), and its energies to free an H atom 0.48 eV too high (18%). Some of the measured barriers count from H₂ dissolved in the oxide, which could move that first error by 0.1 eV (6%) either way. Those are all in Si, SiGe, SiC or SiO₂, and no other material's, passivant's or step's energy was checked."], "members": [{"member": "25%: a vacancy of O, with amorphous InGa₃Zn₂O₈", "note": "The two paths differ in whether Ga29–O104, Al150–O236 and Ga3–O103 change, so some of the functionals' spread may come from that.", "HSE06": 0.69, "HISS": 0.79, "r²SCAN": 0.57, "r²SCAN+rVV10": 0.57, "RPBE": 0.56}, {"member": "75%: a vacancy of O, with amorphous In₃GaZn₂O₈", "note": "In HSE06 the program warned that an end may lie above its minimum, which would make the barrier from it too low.", "HSE06": 0.62, "HISS": 0.68, "r²SCAN": 0.61, "r²SCAN+rVV10": 0.63, "RPBE": 0.67}], "agreement": {"margin": 0.05, "all methods": {"on_each_member's_sign": {"agree": 2, "disagree": 0}, "on_each_pair's_order": {"agree": 0, "disagree": 1}}, "HISS against HSE06": {"on_each_member's_sign": {"agree": 2, "disagree": 0}, "on_each_pair's_order": {"agree": 1, "disagree": 0}, "mean_difference": 0.08, "mean_absolute_difference_as_percent_of_the_mean_size": 12.2, "mean_absolute_difference_in_changes_between_members_as_percent_of_their_mean_size": 57.1}, "r²SCAN against HSE06": {"on_each_member's_sign": {"agree": 2, "disagree": 0}, "on_each_pair's_order": {"agree": 0, "disagree": 0, "too_close_to_tell": 1}, "mean_difference": -0.065, "mean_absolute_difference_as_percent_of_the_mean_size": 9.9, "mean_absolute_difference_in_changes_between_members_as_percent_of_their_mean_size": 157.1}, "r²SCAN+rVV10 against HSE06": {"on_each_member's_sign": {"agree": 2, "disagree": 0}, "on_each_pair's_order": {"agree": 0, "disagree": 1}, "mean_difference": -0.055, "mean_absolute_difference_as_percent_of_the_mean_size": 9.9, "mean_absolute_difference_in_changes_between_members_as_percent_of_their_mean_size": 185.7}, "RPBE against HSE06": {"on_each_member's_sign": {"agree": 2, "disagree": 0}, "on_each_pair's_order": {"agree": 0, "disagree": 1}, "mean_difference": -0.04, "mean_absolute_difference_as_percent_of_the_mean_size": 13.7, "mean_absolute_difference_in_changes_between_members_as_percent_of_their_mean_size": 257.1}}}, {"quantity": "the reverse barrier, in eV", "methods_and_checks": ["Plane-wave PAW DFT, with waves that fade out about a cutoff of 510 eV and end at 561, the one k-point (¼, ¼, ¼) and 0.01 eV of Gaussian smearing. A learned potential proposed each route, and r²SCAN and HSE06 each relaxed its ends and its elastic band, unless a member's note says otherwise. The other hybrids are single points on HSE06's path, and the other functionals on r²SCAN's. Each member has its own lowest route, so the partner atoms can differ, as well as what the series changes. A route has a start and an end. Each is this route's own local minimum, with the reactants or the products side by side, and their lowest form can lie well under it. A site alone was relaxed once from the clean stack's structure, with no search for lower forms. Against 10 measured activation energies of H₂'s reaction with dangling bonds and of the H's loss, with zero-point terms, HSE06 was 0.35 eV off on average (16% of their size). That missed our marks, but beat predicting no change between like cases. The others' mean misses were: HISS 0.36 eV (17%), r²SCAN 0.39 eV (18%). At the Si and Ge of a channel, its barriers counted from H₂ in the gas were on average 0.33 eV too low (21%), and its energies to free an H atom 0.48 eV too high (18%). Some of the measured barriers count from H₂ dissolved in the oxide, which could move that first error by 0.1 eV (6%) either way. Those are all in Si, SiGe, SiC or SiO₂, and no other material's, passivant's or step's energy was checked."], "members": [{"member": "25%: a vacancy of O, with amorphous InGa₃Zn₂O₈", "note": "The two paths differ in whether Ga29–O104, Al150–O236 and Ga3–O103 change, so some of the functionals' spread may come from that.", "HSE06": 1.66, "HISS": 2.04, "r²SCAN": 1.44, "r²SCAN+rVV10": 1.4, "RPBE": 0.99}, {"member": "50%: a vacancy of O, with amorphous InGaZnO₄", "note": "In HSE06 O130 has left its own site at the start, and lies 0.4 Å from the vacancy's. So the vacancy has moved, and the energies that use the start include that move. The two paths differ in whether O82–Al149, Ga8–O130, In25–H271, O82–Al176 and In40–O130 change, so some of the functionals' spread may come from that.", "HSE06": 1.81, "HISS": 2.11, "r²SCAN": 1.66, "r²SCAN+rVV10": 1.64, "RPBE": 1.48}, {"member": "75%: a vacancy of O, with amorphous In₃GaZn₂O₈", "note": "In HSE06 the program warned that an end may lie above its minimum, which would make the barrier from it too low.", "HSE06": 1.42, "HISS": 1.67, "r²SCAN": 1.32, "r²SCAN+rVV10": 1.31, "RPBE": 1.03}], "agreement": {"margin": 0.05, "all methods": {"on_each_member's_sign": {"agree": 3, "disagree": 0}, "on_each_pair's_order": {"agree": 2, "disagree": 0, "too_close_to_tell": 1}}, "HISS against HSE06": {"on_each_member's_sign": {"agree": 3, "disagree": 0}, "on_each_pair's_order": {"agree": 3, "disagree": 0}, "mean_difference": 0.31, "mean_absolute_difference_as_percent_of_the_mean_size": 19.0, "mean_absolute_difference_in_changes_between_members_as_percent_of_their_mean_size": 33.3}, "r²SCAN against HSE06": {"on_each_member's_sign": {"agree": 3, "disagree": 0}, "on_each_pair's_order": {"agree": 3, "disagree": 0}, "mean_difference": -0.157, "mean_absolute_difference_as_percent_of_the_mean_size": 9.6, "mean_absolute_difference_in_changes_between_members_as_percent_of_their_mean_size": 30.8}, "r²SCAN+rVV10 against HSE06": {"on_each_member's_sign": {"agree": 3, "disagree": 0}, "on_each_pair's_order": {"agree": 3, "disagree": 0}, "mean_difference": -0.18, "mean_absolute_difference_as_percent_of_the_mean_size": 11.0, "mean_absolute_difference_in_changes_between_members_as_percent_of_their_mean_size": 38.5}, "RPBE against HSE06": {"on_each_member's_sign": {"agree": 3, "disagree": 0}, "on_each_pair's_order": {"agree": 2, "disagree": 0, "too_close_to_tell": 1}, "mean_difference": -0.463, "mean_absolute_difference_as_percent_of_the_mean_size": 28.4, "mean_absolute_difference_in_changes_between_members_as_percent_of_their_mean_size": 87.2}}}, {"quantity": "the reaction energy, in eV", "methods_and_checks": ["Plane-wave PAW DFT, with waves that fade out about a cutoff of 510 eV and end at 561, the one k-point (¼, ¼, ¼) and 0.01 eV of Gaussian smearing. A learned potential proposed each route, and r²SCAN and HSE06 each relaxed its ends and its elastic band, unless a member's note says otherwise. The other hybrids are single points on HSE06's path, and the other functionals on r²SCAN's. Each member has its own lowest route, so the partner atoms can differ, as well as what the series changes. A route has a start and an end. Each is this route's own local minimum, with the reactants or the products side by side, and their lowest form can lie well under it. A site alone was relaxed once from the clean stack's structure, with no search for lower forms. Against 10 measured activation energies of H₂'s reaction with dangling bonds and of the H's loss, with zero-point terms, HSE06 was 0.35 eV off on average (16% of their size). That missed our marks, but beat predicting no change between like cases. The others' mean misses were: HISS 0.36 eV (17%), r²SCAN 0.39 eV (18%). At the Si and Ge of a channel, its barriers counted from H₂ in the gas were on average 0.33 eV too low (21%), and its energies to free an H atom 0.48 eV too high (18%). Some of the measured barriers count from H₂ dissolved in the oxide, which could move that first error by 0.1 eV (6%) either way. Those are all in Si, SiGe, SiC or SiO₂, and no other material's, passivant's or step's energy was checked."], "members": [{"member": "25%: a vacancy of O, with amorphous InGa₃Zn₂O₈", "note": "The two paths differ in whether Ga29–O104, Al150–O236 and Ga3–O103 change, so some of the functionals' spread may come from that.", "HSE06": -0.98, "HISS": -1.26, "r²SCAN": -0.86, "r²SCAN+rVV10": -0.83, "RPBE": -0.43}, {"member": "75%: a vacancy of O, with amorphous In₃GaZn₂O₈", "note": "In HSE06 the program warned that an end may lie above its minimum, which would make the barrier from it too low.", "HSE06": -0.8, "HISS": -0.99, "r²SCAN": -0.71, "r²SCAN+rVV10": -0.68, "RPBE": -0.37}], "agreement": {"margin": 0.05, "all methods": {"on_each_member's_sign": {"agree": 2, "disagree": 0}, "on_each_pair's_order": {"agree": 1, "disagree": 0}}, "HISS against HSE06": {"on_each_member's_sign": {"agree": 2, "disagree": 0}, "on_each_pair's_order": {"agree": 1, "disagree": 0}, "mean_difference": -0.235, "mean_absolute_difference_as_percent_of_the_mean_size": 26.4, "mean_absolute_difference_in_changes_between_members_as_percent_of_their_mean_size": 50.0}, "r²SCAN against HSE06": {"on_each_member's_sign": {"agree": 2, "disagree": 0}, "on_each_pair's_order": {"agree": 1, "disagree": 0}, "mean_difference": 0.105, "mean_absolute_difference_as_percent_of_the_mean_size": 11.8, "mean_absolute_difference_in_changes_between_members_as_percent_of_their_mean_size": 16.7}, "r²SCAN+rVV10 against HSE06": {"on_each_member's_sign": {"agree": 2, "disagree": 0}, "on_each_pair's_order": {"agree": 1, "disagree": 0}, "mean_difference": 0.135, "mean_absolute_difference_as_percent_of_the_mean_size": 15.2, "mean_absolute_difference_in_changes_between_members_as_percent_of_their_mean_size": 16.7}, "RPBE against HSE06": {"on_each_member's_sign": {"agree": 2, "disagree": 0}, "on_each_pair's_order": {"agree": 1, "disagree": 0}, "mean_difference": 0.49, "mean_absolute_difference_as_percent_of_the_mean_size": 55.1, "mean_absolute_difference_in_changes_between_members_as_percent_of_their_mean_size": 66.7}}}, {"quantity": "the top's height over the separated reactants, with the site neutral, any molecule in the gas and any carrier at the band edge of the material that each member names, in eV", "methods_and_checks": ["Plane-wave PAW DFT, with waves that fade out about a cutoff of 510 eV and end at 561, the one k-point (¼, ¼, ¼) and 0.01 eV of Gaussian smearing. A learned potential proposed each route, and r²SCAN and HSE06 each relaxed its ends and its elastic band, unless a member's note says otherwise. The other hybrids are single points on HSE06's path, and the other functionals on r²SCAN's. Each member has its own lowest route, so the partner atoms can differ, as well as what the series changes. A route has a start and an end. Each is this route's own local minimum, with the reactants or the products side by side, and their lowest form can lie well under it. A site alone was relaxed once from the clean stack's structure, with no search for lower forms. Against 10 measured activation energies of H₂'s reaction with dangling bonds and of the H's loss, with zero-point terms, HSE06 was 0.35 eV off on average (16% of their size). That missed our marks, but beat predicting no change between like cases. The others' mean misses were: HISS 0.36 eV (17%), r²SCAN 0.39 eV (18%). At the Si and Ge of a channel, its barriers counted from H₂ in the gas were on average 0.33 eV too low (21%), and its energies to free an H atom 0.48 eV too high (18%). Some of the measured barriers count from H₂ dissolved in the oxide, which could move that first error by 0.1 eV (6%) either way. Those are all in Si, SiGe, SiC or SiO₂, and no other material's, passivant's or step's energy was checked."], "members": [{"member": "25%: a vacancy of O, with amorphous InGa₃Zn₂O₈", "note": "The two paths differ in whether Ga29–O104, Al150–O236 and Ga3–O103 change, so some of the functionals' spread may come from that.", "HSE06": 1.16, "HISS": 1.15, "r²SCAN": 0.97, "r²SCAN+rVV10": 0.87, "RPBE": 1.39}, {"member": "75%: a vacancy of O, with amorphous In₃GaZn₂O₈", "note": "In HSE06 the program warned that an end may lie above its minimum, which would make the barrier from it too low.", "HSE06": 0.97, "HISS": 0.96, "r²SCAN": 0.85, "r²SCAN+rVV10": 0.75, "RPBE": 1.36}], "agreement": {"margin": 0.05, "all methods": {"on_each_member's_sign": {"agree": 2, "disagree": 0}, "on_each_pair's_order": {"agree": 0, "disagree": 0, "too_close_to_tell": 1}}, "HISS against HSE06": {"on_each_member's_sign": {"agree": 2, "disagree": 0}, "on_each_pair's_order": {"agree": 1, "disagree": 0}, "mean_difference": -0.01, "mean_absolute_difference_as_percent_of_the_mean_size": 0.9, "mean_absolute_difference_in_changes_between_members_as_percent_of_their_mean_size": 0.0}, "r²SCAN against HSE06": {"on_each_member's_sign": {"agree": 2, "disagree": 0}, "on_each_pair's_order": {"agree": 1, "disagree": 0}, "mean_difference": -0.155, "mean_absolute_difference_as_percent_of_the_mean_size": 14.6, "mean_absolute_difference_in_changes_between_members_as_percent_of_their_mean_size": 36.8}, "r²SCAN+rVV10 against HSE06": {"on_each_member's_sign": {"agree": 2, "disagree": 0}, "on_each_pair's_order": {"agree": 1, "disagree": 0}, "mean_difference": -0.255, "mean_absolute_difference_as_percent_of_the_mean_size": 23.9, "mean_absolute_difference_in_changes_between_members_as_percent_of_their_mean_size": 36.8}, "RPBE against HSE06": {"on_each_member's_sign": {"agree": 2, "disagree": 0}, "on_each_pair's_order": {"agree": 0, "disagree": 0, "too_close_to_tell": 1}, "mean_difference": 0.31, "mean_absolute_difference_as_percent_of_the_mean_size": 29.1, "mean_absolute_difference_in_changes_between_members_as_percent_of_their_mean_size": 84.2}}}]}